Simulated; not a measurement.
{"formula": "C12H8S4", "space_group": "P-1", "property": "phonon spectrum", "method": {"name": "harmonic phonons by finite displacements in r²SCAN+rVV10", "program": "The DFT code for the forces and phonopy 4.13 for the interpolation, with our own scripts for the force constants and sums", "known_error": "In our tests of r²SCAN on insulators without moments, the highest optical frequency at Γ, without any longitudinal shift, was typically 1.3% from the measured one (91 crystals) and the entropy at 298 K 1.2% (62), with nine in ten within about 6 and 4%, but one soft polar mode was 30% too low."}, "notes": ["The force constants are from frozen waves at 8 distinct wavevectors, on a superlattice that is at least 13 Å across.", "The LO–TO splitting is from Born charges and ε∞ found by perturbation theory with r²SCAN.", "The sums over the modes are given whether or not the crystal survives to each temperature, and leave out anharmonicity and thermal expansion.", "The low modes, which move whole molecules or free atoms against one another, weren't tested against measurement.", "An instability between the calculated wavevectors could be missed, as could a weak one to a uniform strain.", "The Debye temperature is that of a Debye spectrum with the same mean frequency, and can lie far from the usual one, which rests on the sound waves.", "The dispersion's lines are in the reciprocal axes of the conventional cell, and run from Γ up to the wave that doubles the primitive cell. A point with * is interpolated, which is least sure for the lowest branches, and can make a real mode imaginary. At ζ = 0 the longitudinal modes have their shift for that direction.", "Wavevectors q are in the reciprocal axes of the conventional cell.", "The remaining notes are on the crystal's structure and ground state.", "In a crystal of molecules, the gap in r²SCAN+rVV10 was typically 35 to 45% narrower than by G₀W₀ in our tests."], "caution": "Some of these results are doubtful; see the notes after them.", "structure": {"cell": {"a": 6.984, "b": 7.218, "c": 7.171, "alpha": 113.6, "beta": 95.82, "gamma": 116.98}, "sites": [["C", "2i", 0.0437, 0.1347, 0.3277], ["C", "2i", 0.0969, 0.3129, 0.5354], ["C", "2i", 0.1967, 0.065, 0.282], ["C", "2i", 0.3021, 0.4222, 0.6993], ["C", "2i", 0.3997, 0.1696, 0.4447], ["C", "2i", 0.4541, 0.3468, 0.6548], ["H", "2i", 0.0211, 0.6315, 0.4257], ["H", "2i", 0.1183, 0.9521, 0.7972], ["H", "2i", 0.1569, 0.9258, 0.1209], ["H", "2i", 0.5183, 0.1135, 0.4101], ["S", "2i", 0.28, 0.5261, 0.1513], ["S", "2i", 0.3668, 0.6675, 0.9499]], "relaxed_in": "r²SCAN+rVV10", "starting_structure": "a measured one from the Crystallography Open Database"}, "values": {"has_imaginary_modes": null, "highest_frequency_cm-1": 3183, "optical_frequencies_at_gamma_cm-1": [52, 67, 90, 98, 106, 124, 148, 171, 205, 210, 211, 284, 301, 329, 332, 416, 429, 432, 454, 471, 484, 499, 500, 528, 541, 662, 665, 726, 729, 758, 759, 767, 798, 891, 904, 969, 990, 1012, 1021, 1047, 1048, 1051, 1052, 1116, 1116, 1137, 1144, 1175, 1183, 1267, 1271, 1332, 1338, 1443, 1447, 1462, 1462, 1581, 1586, 1590, 1591, 3155, 3156, 3159, 3161, 3172, 3175, 3182, 3183], "frequencies_at_zone_boundary_cm-1": {"q = (0, 1/2, 1/2)": [16, 35, 46, 69, 72, 83, 98, 109, 122, 127, 168, 203, 208, 216, 273, 314, 331, 332, 414, 428, 430, 459, 470, 490, 496, 500, 532, 537, 663, 664, 725, 729, 757, 760, 786, 789, 896, 898, 976, 983, 1010, 1023, 1048, 1048, 1051, 1052, 1116, 1117, 1140, 1142, 1175, 1184, 1269, 1270, 1334, 1336, 1445, 1446, 1462, 1463, 1584, 1584, 1590, 1590, 3154, 3157, 3160, 3160, 3172, 3175, 3182, 3183], "q = (1/2, 1/2, 0)": [32, 46, 46, 62, 76, 88, 94, 98, 104, 143, 196, 200, 208, 211, 280, 306, 326, 330, 410, 431, 431, 459, 471, 490, 495, 499, 526, 542, 663, 663, 725, 730, 757, 760, 777, 787, 884, 913, 977, 984, 1007, 1023, 1046, 1049, 1052, 1054, 1118, 1118, 1137, 1140, 1175, 1186, 1263, 1264, 1333, 1338, 1444, 1449, 1465, 1467, 1580, 1586, 1589, 1589, 3155, 3158, 3159, 3160, 3172, 3175, 3182, 3183], "q = (1/2, 0, 0)": [36, 45, 48, 69, 73, 92, 99, 117, 125, 126, 170, 201, 213, 215, 288, 307, 323, 330, 413, 429, 431, 460, 471, 491, 493, 498, 532, 542, 662, 663, 726, 729, 755, 758, 773, 787, 896, 898, 979, 983, 1010, 1021, 1046, 1047, 1052, 1053, 1118, 1118, 1140, 1142, 1176, 1183, 1263, 1265, 1335, 1335, 1445, 1446, 1464, 1466, 1582, 1584, 1591, 1591, 3155, 3157, 3159, 3160, 3172, 3175, 3182, 3183], "q = (1/2, 1/2, 1/2)": [46, 47, 55, 64, 73, 86, 94, 120, 131, 135, 158, 203, 211, 213, 286, 306, 325, 330, 415, 431, 432, 455, 472, 490, 495, 499, 529, 544, 663, 663, 726, 729, 757, 757, 767, 795, 887, 908, 970, 990, 1012, 1019, 1046, 1047, 1052, 1053, 1118, 1119, 1137, 1146, 1175, 1183, 1262, 1267, 1334, 1336, 1443, 1447, 1465, 1466, 1582, 1583, 1589, 1593, 3155, 3157, 3159, 3160, 3172, 3175, 3182, 3183], "q = (1/2, 0, 1/2)": [47, 54, 60, 68, 71, 81, 84, 108, 115, 136, 173, 204, 207, 218, 274, 312, 328, 330, 415, 428, 430, 457, 470, 491, 492, 499, 533, 537, 662, 663, 725, 730, 758, 759, 778, 788, 897, 898, 979, 984, 1009, 1021, 1046, 1048, 1052, 1053, 1117, 1120, 1138, 1140, 1177, 1183, 1263, 1265, 1335, 1337, 1446, 1448, 1465, 1466, 1582, 1583, 1589, 1589, 3155, 3157, 3159, 3160, 3172, 3175, 3182, 3183], "q = (0, 1/2, 0)": [47, 57, 58, 70, 71, 96, 101, 114, 119, 128, 170, 204, 208, 215, 286, 308, 325, 330, 415, 428, 429, 457, 472, 489, 494, 498, 532, 542, 664, 664, 724, 730, 757, 758, 777, 789, 895, 897, 980, 983, 1010, 1021, 1046, 1048, 1050, 1052, 1116, 1116, 1137, 1140, 1175, 1184, 1267, 1271, 1335, 1336, 1446, 1447, 1462, 1464, 1582, 1584, 1589, 1589, 3154, 3156, 3160, 3161, 3172, 3175, 3182, 3183], "q = (0, 0, 1/2)": [48, 51, 63, 64, 69, 76, 105, 108, 128, 129, 183, 195, 208, 215, 282, 315, 326, 329, 410, 427, 431, 459, 472, 486, 498, 498, 527, 544, 662, 666, 725, 730, 756, 759, 776, 784, 887, 908, 976, 986, 1007, 1023, 1045, 1049, 1051, 1052, 1116, 1117, 1137, 1140, 1176, 1183, 1269, 1269, 1335, 1337, 1445, 1449, 1462, 1465, 1583, 1583, 1588, 1589, 3154, 3157, 3159, 3161, 3172, 3175, 3182, 3183]}, "dispersion_cm-1": {"(ζ, 0, 0)": {"ζ = 0": [0, 0, 0, 52, 67, 90, 98, 107, 124, 148, 171, 205, 210, 211, 284, 302, 329, 332, 416, 430, 432, 454, 471, 486, 499, 500, 528, 541, 662, 665, 725, 729, 758, 759, 768, 798, 891, 904, 969, 990, 1011, 1021, 1047, 1048, 1051, 1052, 1116, 1116, 1137, 1144, 1175, 1183, 1267, 1271, 1332, 1338, 1443, 1448, 1462, 1463, 1581, 1586, 1590, 1591, 3155, 3156, 3159, 3161, 3172, 3175, 3182, 3183], "ζ = 1/4*": [22, 31, 49, 58, 69, 90, 102, 105, 125, 138, 170, 203, 212, 213, 285, 305, 326, 331, 415, 428, 433, 457, 471, 487, 498, 499, 530, 541, 662, 664, 726, 729, 757, 759, 771, 793, 893, 902, 973, 988, 1011, 1021, 1046, 1048, 1051, 1053, 1117, 1117, 1138, 1143, 1176, 1183, 1265, 1268, 1333, 1337, 1443, 1447, 1463, 1464, 1582, 1585, 1590, 1591, 3155, 3157, 3159, 3161, 3172, 3175, 3182, 3183], "ζ = 1/2": [36, 45, 48, 69, 73, 92, 99, 117, 125, 126, 170, 201, 213, 215, 288, 307, 323, 330, 413, 429, 431, 460, 471, 491, 493, 498, 532, 542, 662, 663, 726, 729, 755, 758, 773, 787, 896, 898, 979, 983, 1010, 1021, 1046, 1047, 1052, 1053, 1118, 1118, 1140, 1142, 1176, 1183, 1263, 1265, 1335, 1335, 1445, 1446, 1464, 1466, 1582, 1584, 1591, 1591, 3155, 3157, 3159, 3160, 3172, 3175, 3182, 3183]}, "(0, ζ, 0)": {"ζ = 0": [0, 0, 0, 52, 67, 90, 98, 106, 124, 148, 171, 205, 210, 211, 284, 302, 329, 332, 416, 429, 432, 455, 471, 487, 499, 500, 528, 541, 662, 665, 725, 729, 758, 759, 772, 798, 891, 904, 969, 990, 1011, 1021, 1047, 1048, 1051, 1052, 1116, 1116, 1137, 1144, 1175, 1183, 1267, 1271, 1332, 1338, 1443, 1447, 1462, 1463, 1581, 1586, 1590, 1591, 3155, 3156, 3159, 3161, 3172, 3175, 3182, 3183], "ζ = 1/4*": [33, 33, 50, 60, 70, 94, 101, 105, 121, 140, 170, 206, 208, 213, 285, 305, 327, 331, 416, 428, 430, 456, 471, 488, 497, 499, 530, 541, 663, 665, 725, 730, 757, 759, 774, 793, 892, 901, 973, 988, 1011, 1021, 1046, 1048, 1051, 1052, 1116, 1116, 1137, 1142, 1175, 1183, 1267, 1271, 1333, 1337, 1444, 1448, 1462, 1464, 1582, 1585, 1589, 1590, 3155, 3156, 3159, 3161, 3172, 3175, 3182, 3183], "ζ = 1/2": [47, 57, 58, 70, 71, 96, 101, 114, 119, 128, 170, 204, 208, 215, 286, 308, 325, 330, 415, 428, 429, 457, 472, 489, 494, 498, 532, 542, 664, 664, 724, 730, 757, 758, 777, 789, 895, 897, 980, 983, 1010, 1021, 1046, 1048, 1050, 1052, 1116, 1116, 1137, 1140, 1175, 1184, 1267, 1271, 1335, 1336, 1446, 1447, 1462, 1464, 1582, 1584, 1589, 1589, 3154, 3156, 3160, 3161, 3172, 3175, 3182, 3183]}, "(0, 0, ζ)": {"ζ = 0": [0, 0, 0, 52, 67, 90, 98, 106, 124, 148, 171, 205, 210, 212, 284, 301, 329, 332, 416, 429, 432, 454, 471, 485, 499, 500, 528, 541, 662, 665, 725, 729, 758, 759, 767, 798, 891, 904, 969, 990, 1011, 1021, 1047, 1048, 1051, 1052, 1116, 1116, 1137, 1144, 1175, 1183, 1267, 1271, 1332, 1338, 1443, 1447, 1462, 1463, 1581, 1586, 1590, 1591, 3155, 3156, 3159, 3161, 3172, 3175, 3182, 3183], "ζ = 1/4*": [26, 32, 49, 63, 74, 95, 96, 110, 122, 133, 169, 205, 207, 218, 279, 312, 327, 331, 414, 427, 430, 458, 471, 485, 499, 499, 532, 539, 662, 665, 724, 730, 757, 760, 772, 791, 889, 906, 972, 988, 1009, 1022, 1046, 1048, 1051, 1052, 1116, 1117, 1138, 1141, 1175, 1183, 1267, 1271, 1333, 1337, 1445, 1447, 1462, 1464, 1582, 1585, 1589, 1589, 3154, 3157, 3159, 3161, 3172, 3175, 3182, 3183], "ζ = 1/2": [48, 51, 63, 64, 69, 76, 105, 108, 128, 129, 183, 195, 208, 215, 282, 315, 326, 329, 410, 427, 431, 459, 472, 486, 498, 498, 527, 544, 662, 666, 725, 730, 756, 759, 776, 784, 887, 908, 976, 986, 1007, 1023, 1045, 1049, 1051, 1052, 1116, 1117, 1137, 1140, 1176, 1183, 1269, 1269, 1335, 1337, 1445, 1449, 1462, 1465, 1583, 1583, 1588, 1589, 3154, 3157, 3159, 3161, 3172, 3175, 3182, 3183]}}, "density_of_states": {"bin_width_cm-1": 200, "percent_of_modes": [15, 10, 14, 11, 6, 17, 6, 11, 0, 0, 0, 0, 0, 0, 0, 11]}, "mean_frequency_cm-1": 1015, "mean_frequency_by_element_cm-1": {"C": 832, "H": 1655, "S": 281}, "debye_temperature_of_the_mean_frequency_K": 1946, "widest_gap_cm-1": 1561, "branch_groups": [{"branches": 10, "range_cm-1": [0, 148], "kinetic_energy_percent": {"C": 53, "S": 42}}, {"branches": 4, "range_cm-1": [158, 218], "kinetic_energy_percent": {"S": 52, "C": 40}}, {"branches": 1, "range_cm-1": [273, 288], "kinetic_energy_percent": {"C": 81, "H": 10}}, {"branches": 1, "range_cm-1": [301, 315], "kinetic_energy_percent": {"C": 58, "S": 32, "H": 11}}, {"branches": 2, "range_cm-1": [323, 332], "kinetic_energy_percent": {"S": 51, "C": 41}}, {"branches": 1, "range_cm-1": [410, 416], "kinetic_energy_percent": {"C": 57, "S": 35}}, {"branches": 2, "range_cm-1": [427, 433], "kinetic_energy_percent": {"C": 54, "S": 39}}, {"branches": 1, "range_cm-1": [454, 460], "kinetic_energy_percent": {"C": 58, "S": 31, "H": 11}}, {"branches": 1, "range_cm-1": [470, 472], "kinetic_energy_percent": {"S": 81, "C": 17}}, {"branches": 3, "range_cm-1": [484, 500], "kinetic_energy_percent": {"S": 47, "C": 44}}, {"branches": 2, "range_cm-1": [526, 544], "kinetic_energy_percent": {"C": 75, "H": 16}}, {"branches": 2, "range_cm-1": [662, 666], "kinetic_energy_percent": {"C": 86}}, {"branches": 2, "range_cm-1": [724, 731], "kinetic_energy_percent": {"C": 86, "H": 12}}, {"branches": 2, "range_cm-1": [755, 760], "kinetic_energy_percent": {"C": 81}}, {"branches": 2, "range_cm-1": [767, 798], "kinetic_energy_percent": {"H": 81, "C": 18}}, {"branches": 2, "range_cm-1": [884, 913], "kinetic_energy_percent": {"H": 75, "C": 25}}, {"branches": 2, "range_cm-1": [969, 990], "kinetic_energy_percent": {"H": 73, "C": 27}}, {"branches": 1, "range_cm-1": [1007, 1012], "kinetic_energy_percent": {"H": 75, "C": 25}}, {"branches": 1, "range_cm-1": [1019, 1023], "kinetic_energy_percent": {"H": 73, "C": 27}}, {"branches": 4, "range_cm-1": [1045, 1054], "kinetic_energy_percent": {"C": 83, "H": 16}}, {"branches": 2, "range_cm-1": [1116, 1120], "kinetic_energy_percent": {"C": 63, "H": 35}}, {"branches": 2, "range_cm-1": [1137, 1146], "kinetic_energy_percent": {"H": 55, "C": 44}}, {"branches": 2, "range_cm-1": [1175, 1186], "kinetic_energy_percent": {"H": 93}}, {"branches": 2, "range_cm-1": [1262, 1271], "kinetic_energy_percent": {"H": 66, "C": 34}}, {"branches": 2, "range_cm-1": [1332, 1338], "kinetic_energy_percent": {"C": 99}}, {"branches": 2, "range_cm-1": [1443, 1449], "kinetic_energy_percent": {"C": 52, "H": 48}}, {"branches": 2, "range_cm-1": [1462, 1467], "kinetic_energy_percent": {"C": 62, "H": 37}}, {"branches": 4, "range_cm-1": [1580, 1593], "kinetic_energy_percent": {"C": 88, "H": 12}}, {"branches": 4, "range_cm-1": [3154, 3161], "kinetic_energy_percent": {"H": 92}}, {"branches": 2, "range_cm-1": [3172, 3175], "kinetic_energy_percent": {"H": 92}}, {"branches": 2, "range_cm-1": [3182, 3183], "kinetic_energy_percent": {"H": 91}}], "zero_point_energy_meV_per_atom": 188.7, "vibrational_free_energy_meV_per_atom": {"50 K": 188, "100 K": 187, "200 K": 181, "298 K": 171, "600 K": 120, "1000 K": 14}, "vibrational_entropy_J_per_K_mol_atoms": {"50 K": 1.6, "100 K": 3.9, "200 K": 7.9, "298 K": 11.4, "600 K": 20.8, "1000 K": 30.2}, "isochoric_heat_capacity_J_per_K_mol_atoms": {"50 K": 2.4, "100 K": 4.3, "200 K": 7.5, "298 K": 10.3, "600 K": 16.5, "1000 K": 20.2}, "isochoric_specific_heat_at_298_K_J_per_g_K": 0.883, "mean_on_site_force_constant_N_per_m": {"C": 735, "H": 227, "S": 223}, "rms_displacement_along_one_axis_at_298_K_Å": null, "rms_displacement_along_one_axis_at_0_K_Å": null, "rms_displacement_by_axis_at_298_K_Å": null}, "ground_state": {"method": "r²SCAN+rVV10", "program": "dft", "energy_above_hull_meV_per_atom": 177, "magnetic_order": "none"}, "notes_on_the_results": {"notes": ["The mode of 16 cm⁻¹ at q = (0, 1/2, 1/2) is within the calculation's noise of zero, and so might be imaginary.", "The optical frequencies at Γ are without the shift of the longitudinal modes, which takes none above the highest.", "The zone's boundary is listed only where a wave doubles the cell. The softest mode there has 51% of its kinetic energy on C and 46% on S.", "A mode at Γ or on the zone's boundary is too soft, beside the calculation's noise, to be sure of its frequency or that it's real, so the displacements are unsettled and may be far off, and the sums at 50 to 200 K are less sure than the rest."]}, "run_times": {"this_property": ["r²SCAN+rVV10 single point, 334 runs: from 5 s (24 atoms, 128 k-points) to 47 s (48 atoms, 64 k-points) on 16 vCPUs, summing to 1.8 h.", "r²SCAN DFPT permittivity and Born charges with their ground state (24 atoms, 4×4×4 k-mesh, further k-points of its own for the field's response): 11 s on 16 vCPUs (AMD EPYC).", "phonopy, phonon spectrum and thermal properties from given force constants (24 atoms): 14 s on 4 vCPUs (AMD EPYC).", "phonopy, phonon density of states from given force constants (24 atoms): 8 s on 4 vCPUs (AMD EPYC).", "phonopy, phonon dispersion from given force constants (24 atoms): 2 s on 4 vCPUs (AMD EPYC).", "Together these used 28 vCPU-hours."]}}